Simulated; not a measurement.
{"formula": "VOCl", "space_group": "Pmmn", "property": "relaxed structure and ground state", "method": {"name": "B3LYP", "program": "dft", "in_general": "The crystal is relaxed with density functional theory in a plane-wave PAW code, using B3LYP, a hybrid functional that was fitted to molecules, with a fifth of exact exchange, with spin. DFT starts from a learned potential's guess (PET-MAD or PET-OMat) where that lies near the starting structure, and from the starting structure too where the guess goes far. A few collinear magnetic orders are tried wherever a moment survives, and the relaxation keeps the starting symmetry unless such an order lowers it. All this is at 0 K, for perfectly ordered crystals, without zero-point energy, spin–orbit coupling, a Hubbard U or long-range dispersion forces. Here r²SCAN relaxes each crystal first and searches its magnetic orders. B3LYP then relaxes it again on a coarser k-mesh, and its energy is corrected to the usual mesh by the change that r²SCAN shows between the two. In HSE06, where we tested it, that leaves an error of about 2 meV per atom in an insulator, and up to 20 in a metal. Where both functionals give a crystal no moments and a gap of over 0.15 eV, and r²SCAN shows that the coarser mesh displaces its structure, that is corrected in the same way."}, "caution": "Some of these results are doubtful; see the notes after them.", "values": {"volume_Å3_per_atom": 26.34, "density_g_per_cm3": 2.15, "band_gap_eV": 3.22, "least_direct_gap_eV": 3.29, "magnetic_order": "antiferromagnetic", "net_spin_moment_μB_per_formula_unit": 0.0, "largest_atomic_spin_moment_μB": 1.53}, "structure": {"origin_choice": 2, "cell": {"a": 3.351, "b": 3.779, "c": 12.477}, "sites": [["V", "2a", 0.25, 0.25, 0.0742], ["O", "2b", 0.25, 0.75, 0.0286], ["Cl", "2b", 0.25, 0.75, 0.7885]], "relaxed_in": "B3LYP", "starting_structure": "a measured one from the Crystallography Open Database", "before_relaxation": {"space_group": "Pmmn", "origin_choice": 2, "cell": {"a": 3.3, "b": 3.78, "c": 7.91}, "sites": [["V", "2a", 0.25, 0.25, 0.1148], ["O", "2b", 0.25, 0.75, 0.0458], ["Cl", "2b", 0.25, 0.75, 0.6721]]}}, "measured": ["The calculation began from the structure of COD 2106692 (Haase and Brauer, Acta Crystallographica B 31, 2521, 1975)."], "notes_on_the_results": {"notes": ["Relaxed VOCl: space group Pmmn, 6 atoms in the primitive cell, 26.34 Å³ per atom, 2.15 g/cm³", "Neighbours: V has 4 O (2 at 1.97 and 2 at 2.11 Å) and 2 Cl at 2.40 Å. O has 4 V (2 at 1.97 and 2 at 2.11 Å). Cl has 2 V at 2.40 Å (89° apart). The shortest V–V distance is 3.13 Å.", "The strongest bonds, judged by their lengths, form layers, and the shortest contact between those is Cl–Cl at 7.63 Å.", "DFT ends in this structure both from the starting structure and from a learned potential's guess.", "Formation energy: −2.409 eV per atom, from bcc V (space group Im-3m), O₂ molecules and Cl₂ molecules.", "Magnetism: antiferromagnetic, with no net moment. Spins are opposed in half of the V–V pairs at 3.13 Å and in all at 3.35 Å. The spins form alternating (110) layers, 2.5 Å apart. The pairs that O bridges at over 140° are V–O–V at 3.78 Å (146°), all opposed. The moments within atomic spheres, whose radii are about 0.4 of each atom's shortest bond and so grow with it, are V ±1.53 μB. r²SCAN searched the magnetic orders from nine collinear starts, and its best with opposed spins was then relaxed in B3LYP, as were parallel spins. In B3LYP it lies 17.2 meV per V below them, give or take 12 on these k-meshes. So that difference isn't given as the energy between orders. In r²SCAN itself, the best order with opposed spins lies 17.2 meV per V below parallel spins.", "This order strains the crystal by up to 0.3%, which is averaged out in the structure above.", "r²SCAN had relaxed the crystal to 16.99 Å³ per atom.", "Band gap (B3LYP): 3.22 eV, indirect. The least direct gap is 3.29 eV. That is in the zone of the magnetic cell, which is twice as large as the crystal's primitive cell and folds its bands. On this structure r²SCAN's gap is 0.94 eV, and its least direct gap is 0.99 eV."], "on_the_method": {"caveats": ["Its layers, chains or molecules are all but unbound in this functional, so its volume probably depends on where the relaxation stopped."]}}, "run_times": {"this_calculation": ["r²SCAN single point, 18 runs: from 4 s (6 atoms, 120 k-points, light settings) to 23 s (6 atoms, 80 k-points, spin-polarised) on 4 vCPUs, summing to 3.1 min.", "r²SCAN single point, 2 runs (spin-polarised): 6 s (24 atoms, 32 k-points, light settings) and 10 s (12 atoms, 128 k-points) on 16 vCPUs (Intel Xeon).", "r²SCAN relaxation, 4 runs (spin-polarised): from 4 s (6 atoms, 384 k-points, 2 steps) to 15 s (12 atoms, 96 k-points, 8 steps) on 16 vCPUs, summing to 40 s.", "r²SCAN relaxation, 2 runs (6 atoms, spin-polarised): 7 s (192 k-points, 2 steps) and 8 s (100 k-points, 5 steps) on 4 vCPUs (AMD EPYC).", "B3LYP single point, 3 runs (spin-polarised): from 14 s (12 atoms, 24 k-points) to 32 s (6 atoms, 96 k-points) on 16 vCPUs, summing to 72 s.", "PBEsol+U single point, 4 runs (spin-polarised): from 7 s to 11 s (both of those: 12 atoms, 12 k-points) on 4 vCPUs (Intel Xeon), summing to 35 s.", "PBEsol+U search for the lowest filling of the orbitals, 2 runs (spin-polarised, light settings): 16 s (6 atoms, 24 k-points) and 36 s (12 atoms, 12 k-points) on 4 vCPUs (Intel Xeon).", "B3LYP single point, 2 runs (spin-polarised): 50 s (6 atoms, 96 k-points) and 1.7 min (12 atoms, 48 k-points) on 16 vCPUs.", "B3LYP relaxation, 4 runs (spin-polarised): from 18 s (6 atoms, 72 k-points, 2 steps) to 4.5 min (12 atoms, 48 k-points, 20 steps) on 16 vCPUs (AMD EPYC), summing to 9.3 min.", "r²SCAN single point with band energies, 2 runs (12 atoms, 128 k-points, spin-polarised): 8 s (bands at 30 k-points) and 13 s (bands at 157 k-points) on 16 vCPUs (AMD EPYC).", "B3LYP single point with band energies (12 atoms, 24 k-points, bands at 3 k-points, spin-polarised): 26 s on 16 vCPUs (AMD EPYC).", "Together these used 4.3 vCPU-hours."]}}